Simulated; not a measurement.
{"formula": "LiTaO3", "space_group": "R3c", "property": "relaxed structure and ground state", "method": {"name": "r²SCANh", "program": "dft", "in_general": "The crystal is relaxed with density functional theory in a plane-wave PAW code, using r²SCANh, a hybrid of r²SCAN with a tenth of exact exchange, with spin. DFT starts from a learned potential's guess (PET-MAD or PET-OMat) where that lies near the starting structure, and from the starting structure too where the guess goes far. A few collinear magnetic orders are tried wherever a moment survives, and the relaxation keeps the starting symmetry unless such an order lowers it. All this is at 0 K, for perfectly ordered crystals, without zero-point energy, spin–orbit coupling, a Hubbard U or long-range dispersion forces. Here r²SCAN relaxes each crystal first and searches its magnetic orders. r²SCANh then relaxes it again on a coarser k-mesh, and its energy is corrected to the usual mesh by the change that r²SCAN shows between the two. That leaves an error of about 2 meV per atom in an insulator, and up to 20 in a metal. Where both functionals give a crystal no moments and a gap of over 0.15 eV, and r²SCAN shows that the coarser mesh displaces its structure, that is corrected in the same way."}, "values": {"volume_Å3_per_atom": 10.44, "density_g_per_cm3": 7.51, "formation_energy_eV_per_atom": -2.96, "band_gap_eV": 5.25, "least_direct_gap_eV": 5.27, "magnetic_order": "none"}, "structure": {"cell": {"a": 5.124, "c": 13.772}, "sites": [["Li", "6a", 0, 0, 0], ["Ta", "6a", 0, 0, 0.2168], ["O", "18b", 0.0472, 0.3438, 0.2856]], "relaxed_in": "r²SCANh", "starting_structure": "a measured one from the Crystallography Open Database", "before_relaxation": {"space_group": "R3c", "cell": {"a": 5.154, "c": 13.783}, "sites": [["Li", "6a", 0, 0, 0], ["Ta", "6a", 0, 0, 0.2201], ["O", "18b", 0.0495, 0.3434, 0.289]]}}, "measured": ["Measured at 293 K: a = 5.154 Å and c = 13.783 Å (Hsu et al., Acta Crystallographica B, 1997; COD 2101846). The relaxed volume is 1.2% smaller. In the measured cell, the relaxed fractional coordinates put every atom within 0.04 Å of its measured place."], "notes_on_the_results": {"notes": ["Relaxed LiTaO₃: space group R3c, 10 atoms in the primitive cell, 10.44 Å³ per atom, 7.51 g/cm³", "Neighbours: Li has 6 O (3 at 2.03 and 3 at 2.27 Å) [LiO₆ octahedron, uneven bonds, angles 74 to 110°]. Ta has 6 O (3 at 1.91 and 3 at 2.07 Å) [TaO₆ octahedron, angles 82 to 97°]. O has 2 Ta at 1.91 and 2.07 Å and 2 Li at 2.03 and 2.27 Å. The shortest Li–Ta distance is 2.99 Å, Li–Li 3.74 Å and Ta–Ta 3.74 Å.", "Formation energy: −2.960 eV per atom, from bcc Li (space group Im-3m), bcc Ta (space group Im-3m) and O₂ molecules.", "Magnetism: no moments.", "r²SCAN had relaxed the crystal to 10.51 Å³ per atom.", "Band gap (r²SCANh): 5.25 eV, indirect, from a point near k = (0.01, 0.03, 0.47) to Γ. At their nearest, the two edges' k-points lie 0.22 Å⁻¹ apart. The least direct gap is 5.27 eV, at Γ. On this structure r²SCAN's gap is 4.40 eV, and its least direct gap is 4.42 eV. Here k is in the reciprocal axes of the conventional cell."]}, "run_times": {"this_calculation": ["r²SCAN single point, 4 runs (10 atoms): from 5 s to 13 s (both of those: 432 k-points) on 4 vCPUs (Intel Xeon), summing to 32 s.", "r²SCAN relaxation (10 atoms, 108 k-points, 5 steps): 4 s on 4 vCPUs (AMD EPYC 9R45).", "r²SCANh relaxation (10 atoms, 3×3×3 k-mesh, 6 steps): 48 s on 16 vCPUs (Intel Xeon).", "r²SCAN single point with band energies, 3 runs (10 atoms, 108 k-points): from 6 s (bands at 10 k-points) to 14 s (bands at 66 k-points) on 4 vCPUs (Intel Xeon), summing to 32 s.", "r²SCANh single point with band energies (10 atoms, 4×4×4 k-mesh, bands at 3 k-points): 15 s on 16 vCPUs (Intel Xeon).", "Together these used 21 vCPU-minutes."]}}